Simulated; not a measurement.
{"formula": "Rb5SI2Br", "space_group": "Cmcm", "property": "Bader charges", "method": {"name": "r²SCAN+rVV10, with Bader's analysis of the density", "program": "our DFT code", "known_error": "In our tests on over 100 crystals, our DFT code's and VASP's mean charges of an element differed by 0.01 e in the median, and by about 0.3 e at most, in perchlorates, where our DFT code's match a calculation with all the electrons."}, "notes": ["A Bader charge is not an oxidation state: in a salt it's usually smaller, and in an alloy it also counts how the atoms share the space.", "Our own script averages the atoms' charges, and gives any maximum of the density on a bond between two like atoms of a non-metal or metalloid to those atoms.", "The values leave out spin–orbit coupling.", "The remaining notes are on the crystal's structure and ground state.", "The gap in r²SCAN+rVV10 is typically 20 to 30% too narrow, by our tests."], "structure": {"cell": {"a": 5.004, "b": 23.577, "c": 13.158}, "sites": [["Rb", "4a", 0, 0, 0], ["Rb", "4c", 0, 0.1311, 0.25], ["Rb", "4c", 0, 0.3988, 0.25], ["Rb", "8f", 0, 0.2232, 0.5969], ["S", "4c", 0, 0.265, 0.25], ["I", "8f", 0, 0.382, 0.5318], ["Br", "4c", 0, 0.9875, 0.25]], "relaxed_in": "r²SCAN+rVV10", "starting_structure": "a calculated one from the Alexandria database"}, "values": {"mean_charges_e": {"Rb": 0.8, "S": -1.52, "I": -0.83, "Br": -0.84}, "mean_basin_volumes_Å3": {"Rb": 30.9, "S": 46.9, "I": 63.5, "Br": 48.4}}, "ground_state": {"method": "r²SCAN+rVV10", "program": "our DFT code", "energy_above_hull_meV_per_atom": 44, "magnetic_order": "none"}, "notes_on_the_results": {"notes": ["The basins leave out 3% of the cell, where the density is under 0.001 electrons per bohr³.", "The remaining notes are on the crystal's structure and ground state.", "The crystal's relaxation began in space group Cmc2_1 with 18 atoms in the primitive cell, and ended within 0.03 Å of the higher symmetry of space group Cmcm."]}, "run_times": {"this_property": ["Our DFT code, r²SCAN+rVV10 single point with Bader charges (18 atoms, 81 k-points): 27 s on 16 vCPUs (Intel Xeon)."]}}